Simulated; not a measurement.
{"formula": "Li2PtS2", "space_group": "Immm", "property": "electric field gradients and quadrupole couplings", "method": {"name": "r²SCAN", "program": "dft", "known_error": "In our tests on 74 crystals, 83 quadrupole couplings of various elements lay typically 10% from the measured ones, and within 25% four times in five, though small ones can be far off."}, "notes": ["The gradients are for atoms at rest. Vzz is the tensor's principal value of largest size. A coupling is the size of eQVzz/h, for the isotope's tabulated quadrupole moment Q (Stone, IAEA, INDC(NDS)-0833, 2021).", "Spin–orbit coupling is left out, which can move the gradients at and beside Pt. In our tests it moved some heavy elements' by next to nothing, and Bi's in Bi₂Se₃ by over half."], "structure": {"cell": {"a": 3.469, "b": 4.054, "c": 11.922}, "sites": [["Li", "4i", 0, 0, 0.3424], ["Pt", "2b", 0, 0.5, 0.5], ["S", "4i", 0, 0, 0.1324]], "relaxed_in": "r²SCAN", "starting_structure": "a calculated one from the Alexandria database"}, "values": {"sites": {"Li": {"Vzz_1e21_V_per_m2": -0.013, "asymmetry": 0.61, "Vzz_axis": "along c (towards a neighbouring S)", "isotope": "7Li", "quadrupole_coupling_size_MHz": 0.013, "highest_NQR_line_MHz": 0.007}, "Pt": {"Vzz_1e21_V_per_m2": null}, "S": {"Vzz_1e21_V_per_m2": -10.6, "asymmetry": 0.48, "isotope": "33S", "quadrupole_coupling_size_MHz": 17.8, "highest_NQR_line_MHz": 9.22}}}, "ground_state": {"method": "r²SCAN", "program": "dft", "energy_above_hull_meV_per_atom": 57, "magnetic_order": "none"}, "notes_on_the_results": {"notes": ["In 10²¹ V/m², Vzz comes out as +12.2 (asymmetry 0.68) at Pt. That isn't given as a value, since it's what is left of large parts that cancel, on which our codes have disagreed.", "The remaining notes are on the crystal's structure and ground state.", "At its size, the gap in r²SCAN is typically 20 to 40% too narrow, by our tests, and can be under half the real one."]}, "run_times": {"this_property": ["r²SCAN single point with electric field gradients (5 atoms, 480 k-points): 8 s on 4 vCPUs (Intel Xeon)."]}}